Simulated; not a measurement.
{"formula": "CaCrP2O7", "space_group": "P-1", "property": "magnetic ordering temperature, exchange couplings and magnons", "method": {"name": "r²SCAN+U (U = 1 eV on Cr) fit to collinear orders' energies, with a classical Monte Carlo", "program": "The DFT code and UppASD 6.0.2", "known_error": "On oxides and fluorides with a U it was mostly too low, and came within a quarter of the measured ordering temperature for 7 of 9 in our first test but only 1 of 11 in a second, where it gave 0.1 to 2 times the measured one, and it was far too high for a ferromagnetic iodide."}, "notes": ["The couplings are from the energies of collinear orders, with the relaxed crystal held. 18 runs were made, in cells of up to 44 atoms. The k-meshes have 18 to 48 points.", "The magnons are from linear spin-wave theory without anisotropy.", "The Curie–Weiss temperature is much rougher than an ordering temperature, and can have the wrong sign where couplings compete.", "A coupling's neighbours are the number of such pairs that an atom of its first site has, on average.", "With the same couplings, quantum spins S would have mean-field and Curie–Weiss temperatures (S + 1)/S times as large as these classical ones.", "With a U the couplings and magnons may still be too strong. Classical spins order too low, which can hide that in the temperature.", "The remaining notes are on the crystal's structure and ground state.", "In our tests on oxides, the gap in r²SCAN with a U missed measured ones by 0.5 eV on average, and was about as often too wide as too narrow.", "r²SCAN+U can choose the wrong magnetic order, or give one to a crystal that really has none."], "values": {"neel_temperature_K": 4.1, "mean_field_temperature_K": 85, "curie_weiss_temperature_K": -80, "model_keeps_the_order": true, "magnon_bandwidth_meV": 4.1, "fastest_magnon_speed_km_per_s": 1.5, "slowest_magnon_speed_km_per_s": 0.67, "mean_spins_with_what_they_induce_μB": {"Cr": 4.0}, "chief_couplings": [{"pair": "Cr–Cr", "distance_Å": 3.65, "neighbours": 1, "spins": "opposed", "J_meV": -21.2}, {"pair": "Cr–Cr", "distance_Å": 5.12, "neighbours": 1, "spins": "opposed", "J_meV": -0.16}, {"pair": "Cr–Cr", "distance_Å": 5.24, "neighbours": 1, "spins": "parallel", "J_meV": 0.28}, {"pair": "Cr–Cr", "distance_Å": 5.45, "neighbours": 1, "spins": "parallel", "J_meV": 0.34}]}, "structure": {"cell": {"a": 5.913, "b": 6.526, "c": 7.538, "alpha": 81.3, "beta": 87.25, "gamma": 69.09}, "sites": [["Ca", "2i", 0.1953, 0.3244, 0.3355], ["Cr", "2i", 0.216, 0.8787, 0.8302], ["P", "2i", 0.2677, 0.7851, 0.3949], ["P", "2i", 0.3385, 0.3407, 0.8795], ["O", "2i", 0.114, 0.0084, 0.2898], ["O", "2i", 0.1228, 0.641, 0.4631], ["O", "2i", 0.1597, 0.5794, 0.8583], ["O", "2i", 0.2335, 0.1851, 0.8172], ["O", "2i", 0.4383, 0.647, 0.2475], ["O", "2i", 0.4181, 0.8176, 0.5365], ["O", "2i", 0.4424, 0.2676, 0.0703]], "relaxed_in": "r²SCAN+U (U = 1 eV on Cr)", "starting_structure": "a calculated one from the Alexandria database"}, "ground_state": {"method": "r²SCAN+U", "program": "dft", "energy_above_hull_meV_per_atom": 15, "magnetic_order": "antiferromagnetic"}, "notes_on_the_results": {"notes": ["They are fitted to E = −Σ J e·e over pairs of unit vectors, so a positive J favours parallel spins. There are 7 couplings, out to 6.5 Å, which take in those of longer bonds. Of the couplings, 3 are too small to tell from none, and taken as none. The fit misses the energies by 0.10 meV per spin, where those energies span 22 meV per spin.", "All of one atom's couplings add up to: Cr +21.9 meV. In such a sum each counts as positive where it favours this order. In the model, parallel spins lie 21 meV per spin above this order, with the structure held.", "In the model this order is stable against every small turn, so no spiral, canting or other order lies lower."]}, "run_times": {"this_property": ["r²SCAN+U single point, 18 runs (spin-polarised): from 13 s to 36 s (both of those: 44 atoms, 18 k-points) on 16 vCPUs (AMD EPYC), summing to 5.9 min.", "UppASD, classical Heisenberg Monte Carlo temperature scan with the model's ground state and spin waves (4 spins and 8 couplings per cell, supercells of some thousands of spins): 13 s on 16 vCPUs (Intel Xeon).", "Together these used 98 vCPU-minutes."]}}